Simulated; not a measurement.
{"material": "amorphous SiO₂/largely crystalline HfO₂ with an oxide layer of Tc", "family": "dipole layers between amorphous silica and largely crystalline hafnia", "design": {"dopant": "Tc", "codopant": null, "share": 50}, "added_cations_1e14_per_cm2": {"Tc": 7.26}, "method": "Learned potentials made this structure. NEP89 quenched the two films, and PET-MAD relaxed them, and then, with every mass set to 25 u, melted the middle of the stack at 5000 K, held it at 3200 K for 4.5 ps, cooled it to 1400 K in 9 ps and then to 100 K, and relaxed it. r²SCAN at 500 eV (PAW, Γ point, dipole correction) then relaxed it for up to 12 steps, towards 0.12 eV/Å. Atoms tagged 0 stayed where the potentials put them, and those tagged 2 moved as one body. The undoped stacks' and crystalline oxides' values were calculated beforehand in the DFT code, with the same PAW files. A threshold shift is the vacuum step of a blank, which is the same stack with a layer of HfO₂, less this stack's. In trials with Tc alone, no chain of bonds joined the silica to the hafnia in 8 of 11 cells. The shift of such a cell is that of two separate faces with the oxide between them, and not of a bonded gate stack.", "check_against_measurements": "This method missed its check: for six elements, differences between mean shifts were 0.32 V off, where 0.25 was allowed and predicting no change gives 0.44. That supports a large change's direction, and not its size. The other quantities are unchecked. No measured shift was compared for Tc.", "limits": "There is no silicon channel, gate metal or fixed charge, and the layer was put at the interface by hand. The potentials have no explicit long-range electrostatics. PET-MAD's energies favour large dipoles more than r²SCAN's do, so it probably exaggerates differences between layers. The slab's free faces can set its gap. The melt's height is fixed by an assumed volume for each oxide, which the added thickness mostly repeats.", "note": "This is one small glass. Its step scatters from glass to glass by 0.6 to 1.2 V, depending on the layer, so only the mean of many is a prediction. A state's shares are as the DFT code divides it among the atoms, and another division would give other shares.", "zero_of_the_shifts": "The blank only adds HfO₂ to HfO₂, which should shift nothing, yet its vacuum step lies 0.26 ± 0.05 V from that of the stack with no layer, for an unknown cause. So the zero of these shifts is unsure by about that much, and those from the blank were mostly more negative than the measured ones.", "left_out_of_the_mean_because": "the gap was under 0.2 eV", "r2SCAN": {"vacuum_step_hafnia_less_silica_eV": -0.029, "slab_gap_eV": 0.099, "highest_filled_state_shares": {"O": 0.95, "Si": 0.0, "Hf": 0.05, "Tc": 0.0}, "lowest_empty_state_shares": {"O": 0.49, "Si": 0.01, "Hf": 0.0, "Tc": 0.5}, "threshold_shift_V": -1.646, "largest_force_left_eV_per_angstrom": 0.312, "dopants": {"Tc": {"effective_coordination_number": 3.92, "oxygen_bond_angstrom": 1.724, "share_of_its_oxygens_on_Si": 0.15, "share_of_its_oxygens_on_Hf": 0.27}}, "Si_O_Si_bridges": 46, "oxygens_on_one_Si": 5, "O_O_bonds": 0}, "structure_from_the_learned_potentials": {"cell_angstrom": [10.5, 10.5, 33.0], "elements": "O O O Si O O O Si Si Si O O O O Si O O O O O O O O O O Si Si O O O Si Si O Si O O Si O O O Si Si Si O Si O O Si O O O O O O O O Si O Si O O Si Si O Si O Si Si O Si O O O Hf O O Hf O O Hf O O O Hf O O Hf Hf Hf O O Hf Hf O O O Hf Hf O O O O O O O Hf O Hf Hf Hf O O O O O O O Hf O O Hf O O Hf O Hf O O O Hf Hf O Hf O O O O O O O O Hf Hf O O Tc O O O O O O O O O Tc Tc O O O O O O O O Tc Tc O O O Tc Tc O O O Tc O O O O", "tags": "100111011010110110000010100110101110001000001010011100100010110000110111221221111112122221112211212222122111121212221111221121111111212112222121111111111111111111111111111111111111", "positions_angstrom": [[7.074, 7.578, 11.496], [8.244, 7.063, 5.374], [1.873, 1.411, 7.193], [2.257, 3.855, 11.531], [2.426, 5.216, 12.4], [2.398, 6.046, 10.248], [1.326, 9.439, 7.462], [6.331, 6.279, 10.847], [10.195, 2.777, 9.836], [7.905, 9.722, 8.67], [8.438, 3.484, 11.92], [9.821, 8.393, 6.652], [6.137, 9.859, 12.487], [3.241, 5.66, 15.492], [4.308, 3.884, 6.583], [0.838, 10.162, 11.939], [6.047, 3.101, 10.12], [9.495, 9.501, 8.999], [7.973, 9.884, 5.459], [5.726, 4.216, 5.859], [7.394, 2.097, 5.726], [3.8, 10.243, 7.688], [9.326, 1.186, 13.144], [7.485, 3.846, 7.776], [7.257, 5.818, 9.546], [7.238, 3.66, 6.163], [0.405, 1.994, 6.943], [1.059, 3.356, 10.547], [6.369, 5.0, 11.89], [1.698, 5.361, 7.929], [4.715, 10.18, 13.16], [2.68, 9.256, 8.31], [3.685, 3.704, 10.803], [2.258, 9.493, 11.44], [9.751, 1.436, 10.67], [7.784, 0.582, 7.789], [1.443, 4.853, 6.399], [3.001, 4.612, 5.888], [6.634, 2.195, 12.585], [8.394, 4.509, 5.384], [8.338, 4.94, 8.634], [3.43, 1.327, 7.583], [1.965, 6.646, 8.868], [0.536, 7.417, 8.926], [7.225, 9.181, 11.476], [4.382, 4.26, 8.187], [9.297, 4.121, 9.64], [0.031, 8.687, 8.055], [7.431, 8.528, 7.631], [2.349, 9.694, 9.842], [3.514, 10.312, 12.094], [8.749, 9.62, 11.804], [0.649, 3.451, 6.306], [0.347, 5.81, 5.596], [6.968, 9.748, 9.97], [4.195, 2.248, 6.496], [9.213, 5.822, 5.911], [9.158, 5.789, 7.538], [6.788, 3.483, 11.525], [9.852, 1.128, 6.062], [10.005, 3.676, 16.587], [9.851, 0.31, 11.839], [8.248, 0.815, 6.235], [3.086, 7.684, 8.25], [8.273, 8.459, 6.216], [10.147, 2.132, 8.338], [3.281, 6.517, 11.597], [4.521, 3.273, 9.5], [3.798, 1.894, 9.055], [8.212, 2.345, 13.074], [5.245, 8.049, 16.925], [4.746, 6.594, 10.672], [9.203, 1.018, 25.35], [5.279, 9.854, 26.051], [9.893, 5.854, 23.719], [4.005, 2.712, 27.248], [5.478, 6.175, 25.738], [8.092, 9.457, 24.039], [9.642, 7.885, 24.97], [3.139, 4.666, 23.266], [10.237, 0.984, 21.03], [6.723, 8.058, 21.933], [2.16, 0.526, 22.036], [2.899, 7.737, 26.995], [8.202, 8.143, 18.394], [1.111, 4.388, 25.555], [5.372, 2.642, 25.708], [7.832, 0.975, 26.886], [0.441, 6.384, 25.538], [8.165, 5.966, 21.952], [1.894, 8.108, 22.271], [8.799, 0.245, 22.805], [2.658, 4.391, 26.858], [3.46, 9.692, 27.443], [8.9, 3.798, 25.094], [7.248, 6.882, 24.653], [0.04, 2.586, 25.815], [3.749, 0.889, 23.217], [6.078, 8.123, 26.54], [6.927, 5.962, 27.235], [3.865, 4.295, 25.212], [6.393, 4.36, 25.331], [8.151, 2.135, 22.706], [8.793, 9.496, 26.848], [1.204, 8.332, 26.085], [2.938, 4.196, 19.981], [5.192, 2.276, 23.462], [6.118, 4.359, 18.748], [8.88, 4.171, 23.093], [8.054, 7.596, 26.41], [5.967, 9.292, 19.484], [9.201, 2.645, 27.368], [4.286, 4.635, 21.47], [1.528, 2.721, 27.42], [1.629, 6.146, 27.299], [1.183, 0.729, 25.88], [9.42, 8.896, 21.837], [8.617, 7.522, 23.173], [0.237, 1.958, 18.489], [4.798, 6.214, 23.403], [10.29, 9.825, 25.286], [3.932, 7.765, 25.336], [10.488, 2.796, 23.514], [6.38, 2.193, 21.819], [6.216, 0.032, 27.626], [6.131, 5.846, 21.797], [8.378, 0.632, 19.162], [2.632, 2.659, 23.364], [6.805, 4.105, 22.478], [3.507, 7.822, 23.334], [1.178, 2.426, 21.941], [2.378, 2.436, 20.215], [7.965, 4.288, 26.733], [6.144, 5.927, 19.836], [6.496, 0.914, 25.321], [2.228, 6.276, 24.071], [0.222, 10.298, 23.438], [6.726, 2.727, 27.216], [9.357, 6.021, 26.746], [3.882, 0.916, 25.372], [4.084, 6.003, 27.257], [0.839, 9.52, 21.564], [2.758, 1.111, 27.019], [7.14, 0.115, 21.604], [4.4, 3.753, 13.828], [10.19, 5.177, 19.946], [4.437, 9.13, 14.369], [2.757, 2.806, 15.612], [8.878, 5.616, 15.118], [4.43, 0.18, 16.804], [9.831, 3.86, 21.1], [10.435, 6.702, 20.581], [7.276, 4.18, 17.005], [4.481, 9.581, 23.774], [2.029, 0.587, 14.47], [2.958, 1.951, 14.205], [5.752, 9.391, 21.115], [2.603, 8.649, 16.582], [1.743, 4.482, 21.742], [6.415, 2.897, 19.95], [4.279, 6.647, 13.056], [8.167, 2.908, 14.609], [5.921, 5.668, 15.087], [8.874, 5.23, 18.886], [4.235, 4.232, 18.455], [9.33, 8.437, 17.177], [4.168, 9.122, 16.215], [0.038, 7.259, 17.302], [0.644, 9.649, 19.529], [1.13, 4.829, 19.015], [4.432, 5.406, 14.343], [8.594, 4.151, 15.85], [8.577, 8.304, 15.67], [9.962, 10.13, 17.365], [2.16, 2.674, 12.747], [10.057, 0.571, 19.125], [4.597, 1.155, 13.956], [4.83, 0.536, 21.443], [4.33, 8.344, 21.403], [2.495, 7.963, 11.852]]}, "structure_after_r2SCAN": {"cell_angstrom": [10.5, 10.5, 33.0], "elements": "O O O Si O O O Si Si Si O O O O Si O O O O O O O O O O Si Si O O O Si Si O Si O O Si O O O Si Si Si O Si O O Si O O O O O O O O Si O Si O O Si Si O Si O Si Si O Si O O O Hf O O Hf O O Hf O O O Hf O O Hf Hf Hf O O Hf Hf O O O Hf Hf O O O O O O O Hf O Hf Hf Hf O O O O O O O Hf O O Hf O O Hf O Hf O O O Hf Hf O Hf O O O O O O O O Hf Hf O O Tc O O O O O O O O O Tc Tc O O O O O O O O Tc Tc O O O Tc Tc O O O Tc O O O O", "tags": "100111011010110110000010100110101110001000001010011100100010110000110111221221111112122221112211212222122111121212221111221121111111212112222121111111111111111111111111111111111111", "positions_angstrom": [[7.085, 7.612, 11.496], [8.244, 7.063, 5.374], [1.873, 1.411, 7.193], [2.248, 3.853, 11.533], [2.42, 5.218, 12.396], [2.409, 6.045, 10.24], [1.326, 9.439, 7.462], [6.342, 6.306, 10.857], [10.196, 2.784, 9.831], [7.905, 9.722, 8.67], [8.453, 3.534, 11.815], [9.821, 8.393, 6.652], [6.108, 9.896, 12.465], [3.362, 5.624, 15.512], [4.308, 3.884, 6.583], [0.823, 10.178, 11.941], [6.031, 3.084, 10.185], [9.495, 9.501, 8.999], [7.973, 9.884, 5.459], [5.726, 4.216, 5.859], [7.394, 2.097, 5.726], [3.8, 10.243, 7.688], [9.413, 1.346, 13.139], [7.485, 3.846, 7.776], [7.264, 5.811, 9.565], [7.238, 3.66, 6.163], [0.405, 1.994, 6.943], [1.055, 3.364, 10.551], [6.36, 5.038, 11.914], [1.698, 5.361, 7.929], [4.715, 10.152, 13.209], [2.68, 9.256, 8.31], [3.671, 3.707, 10.8], [2.234, 9.492, 11.456], [9.759, 1.441, 10.653], [7.784, 0.582, 7.789], [1.443, 4.853, 6.399], [3.001, 4.612, 5.888], [6.713, 2.358, 12.787], [8.394, 4.509, 5.384], [8.338, 4.94, 8.634], [3.43, 1.327, 7.583], [1.965, 6.646, 8.868], [0.536, 7.417, 8.926], [7.227, 9.221, 11.491], [4.382, 4.26, 8.187], [9.344, 4.148, 9.597], [0.031, 8.687, 8.055], [7.431, 8.528, 7.631], [2.374, 9.697, 9.856], [3.474, 10.279, 12.184], [8.72, 9.711, 11.861], [0.649, 3.451, 6.306], [0.347, 5.81, 5.596], [6.977, 9.761, 9.973], [4.195, 2.248, 6.496], [9.213, 5.822, 5.911], [9.158, 5.789, 7.538], [6.787, 3.514, 11.575], [9.852, 1.128, 6.062], [10.392, 4.673, 16.175], [9.851, 0.374, 11.876], [8.248, 0.815, 6.235], [3.086, 7.684, 8.25], [8.273, 8.459, 6.216], [10.147, 2.132, 8.338], [3.268, 6.526, 11.594], [4.521, 3.272, 9.51], [3.798, 1.894, 9.055], [8.337, 2.538, 13.12], [5.688, 7.778, 16.762], [4.751, 6.616, 10.689], [9.68, 1.911, 25.374], [5.757, 10.748, 26.075], [10.353, 6.753, 23.736], [4.483, 3.605, 27.272], [5.956, 7.068, 25.762], [8.489, 10.325, 24.141], [10.115, 8.783, 24.987], [3.632, 5.545, 23.29], [10.606, 1.937, 21.017], [7.122, 8.968, 22.003], [2.58, 1.436, 22.053], [3.376, 8.631, 27.018], [8.334, 8.99, 17.74], [1.588, 5.281, 25.579], [5.85, 3.535, 25.732], [8.31, 1.868, 26.91], [0.919, 7.277, 25.562], [8.609, 6.876, 21.972], [2.288, 9.022, 22.326], [9.162, 1.131, 22.919], [3.136, 5.284, 26.881], [3.937, 10.586, 27.467], [9.368, 4.679, 25.117], [7.714, 7.745, 24.678], [0.518, 3.479, 25.839], [4.193, 1.789, 23.242], [6.555, 9.017, 26.564], [7.405, 6.856, 27.259], [4.342, 5.188, 25.236], [6.87, 5.254, 25.355], [8.608, 3.05, 22.685], [9.27, 10.389, 26.872], [1.682, 9.226, 26.109], [3.402, 5.081, 19.997], [5.646, 3.149, 23.481], [6.618, 5.251, 18.72], [9.334, 5.072, 23.132], [8.531, 8.49, 26.433], [6.416, 10.179, 19.58], [9.679, 3.538, 27.392], [4.796, 5.402, 21.486], [2.005, 3.614, 27.444], [2.106, 7.04, 27.323], [1.66, 1.622, 25.904], [9.83, 9.834, 21.887], [9.054, 8.407, 23.218], [0.316, 2.819, 18.397], [5.223, 7.126, 23.338], [10.767, 10.718, 25.31], [4.41, 8.658, 25.36], [10.942, 3.721, 23.512], [6.83, 3.133, 21.827], [6.694, 0.925, 27.65], [6.593, 6.718, 21.785], [8.742, 1.166, 19.228], [3.084, 3.55, 23.392], [7.258, 5.006, 22.544], [3.924, 8.704, 23.372], [1.64, 3.352, 21.968], [2.74, 3.352, 20.175], [8.442, 5.182, 26.757], [6.613, 6.803, 19.83], [6.973, 1.807, 25.345], [2.705, 7.159, 24.108], [0.635, 11.224, 23.454], [7.204, 3.621, 27.24], [9.835, 6.914, 26.769], [4.36, 1.809, 25.396], [4.561, 6.896, 27.281], [1.256, 10.432, 21.615], [3.235, 2.005, 27.043], [7.513, 1.012, 21.721], [4.353, 3.716, 13.762], [10.581, 6.06, 19.864], [4.522, 9.099, 14.431], [2.796, 2.817, 15.608], [8.788, 6.218, 14.706], [5.17, -0.008, 16.877], [10.301, 4.81, 21.089], [10.739, 7.621, 20.435], [7.74, 4.819, 16.912], [4.935, 10.468, 23.736], [1.989, 0.626, 14.496], [2.956, 1.953, 14.206], [6.108, 10.277, 21.202], [3.113, 8.704, 16.939], [2.248, 5.391, 21.766], [6.944, 3.817, 19.941], [4.263, 6.643, 13.062], [8.527, 3.343, 14.536], [6.008, 5.556, 14.947], [9.273, 5.987, 18.782], [4.725, 5.101, 18.484], [9.523, 9.512, 16.666], [4.63, 9.012, 16.307], [0.138, 8.25, 16.437], [1.087, 10.596, 19.533], [1.57, 5.74, 19.009], [4.472, 5.36, 14.293], [8.848, 4.807, 15.581], [8.792, 9.893, 15.184], [10.327, 10.961, 17.326], [2.14, 2.672, 12.752], [10.393, 1.423, 19.23], [4.583, 1.137, 13.993], [5.216, 1.436, 21.414], [4.697, 9.214, 21.386], [2.462, 7.955, 11.852]]}, "run_times": ["melt and quench of 2 cells with the learned potential PET-MAD, 64 runs (180 atoms): 2,883 to 8,793 s each on 4 vCPUs (AMD EPYC, Intel Xeon).", "r²SCAN relaxation, 114 runs (180 atoms): 167 to 1,161 s each on 16 vCPUs (AMD EPYC, Intel Xeon).", "HSE06 single point, 4 runs (180 atoms): 916 to 1,909 s each on 16 vCPUs (AMD EPYC, Intel Xeon).", "r²SCAN relaxation (180 atoms): 895 s on 16 vCPUs (AMD EPYC)."]}